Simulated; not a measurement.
{"material": "amorphous Ta₅₂Al₄₈ oxide", "family": "optical oxide films and glasses", "design": {"base": "Ta", "second": "Al", "second_percent": 48, "third": null, "third_percent": 0, "fourth": null, "fourth_percent": 0}, "nominal_atomic_percent": {"Al": 15.89, "O": 66.89, "Ta": 17.22}, "method": "One cell of this glass, which learned potentials quenched from the melt and DFT then relaxed. One cell's values scatter about the glass's. Springs kept the hot anions from pairing. So fast a quench leaves more disorder than a real glass has, and the composition may really crystallise or unmix. VASP then calculated the cells in r²SCAN+rVV10 at one k-point, without spin. A cell counts as relaxed if no force is over 0.15 eV/Å. A learned potential proposes how the ions follow a strain or a field, and directions in which it slides are pinned. That can leave one cell's modulus a fifth too high. The moduli are Voigt's averages, an upper bound. Neighbours are counted within 1.32 times the cation's usual distance to its three nearest anions, and their means are over the cations. The mean bond length averages each kind of bond's median. The formation energy is from the elements' crystals and molecules, whose runs had their own cutoff and k-meshes, with no correction. The electrons' responses are plain r²SCAN's. The spectrum is of independent electrons on a finer mesh, with the empty bands raised by HSE06's shift. Tauc's line is fitted where α is 30,000 to 200,000 per cm, and no gap is given where it ends well below the cells' lowest transitions. The index is at 633 nm, from ε∞ in a finite field, with that spectrum's dispersion.", "check_against_measurements": {"summary": "Against measurements on dense films and bulk glasses of oxides and oxynitrides, this method's mean error, and its root-mean-square error in a change, were: density 1% low and 5% (45 cases); Young's modulus 18% low and 21% (29 cases); index 1% high and 3% (34 cases); dielectric constant κ 3% low and 37% (76 cases); Tauc gap 13% low and 23% (31 cases, and 1 with no value). Over amorphous materials of all sorts, they were 1% high and 2% for 50 bond lengths, and 1% high and 13% for 53 coordination numbers. No formation energy or thermal conductivity was compared.", "properties": {"density": {"bar": "met", "least_change_taken_as_resolved": "12%"}, "Young's modulus": {"bar": "missed, with an error in a change of 21% (23% among films), against a bar of 11% and 64% for predicting no change", "least_change_taken_as_resolved": "26%"}, "refractive index": {"bar": "missed, with an error in a change of 4.1% among films, against a bar of 3.5% and 19% for predicting no change", "least_change_taken_as_resolved": "7%"}, "dielectric constant κ": {"bar": "missed, with an error in a change of 37% (45% among films), against a bar of 15% and 90% for predicting no change", "least_change_taken_as_resolved": "57%"}, "Tauc gap": {"bar": "missed, with an error in a change of 23%, against a bar of 9% and 39% for predicting no change", "least_change_taken_as_resolved": "26%"}, "mean bond length": {"bar": "missed, with an error in a change of 2.7% among films, against a bar of 2% and 22% for predicting no change", "least_change_taken_as_resolved": "4%"}, "mean coordination number": {"bar": "missed, with an error in a change of 13% (15% among films), against a bar of 10% and 69% for predicting no change", "least_change_taken_as_resolved": "17%"}}}, "atoms_in_the_cell": {"Al": 17, "O": 68, "Ta": 17}, "density_g_per_cm3": 6.14, "youngs_modulus_gpa": 122.58, "mean_coordination": 5.294, "mean_bond_length_angstrom": 1.919, "formation_energy_ev_per_atom": -3.111, "static_dielectric_constant": 13.135, "refractive_index": 1.934, "tauc_gap_ev": 4.885, "bulk_modulus_gpa": 98.878, "shear_modulus_gpa": 47.387, "electronic_dielectric_constant": 3.624, "hse06_gap_between_levels_at_gamma_ev": 4.627, "failures": [], "structure_from_the_learned_potential": {"cubic_cell_side_angstrom": 10.87, "positions_angstrom": {"Al": [[3.717, 4.142, 4.445], [7.554, 1.724, 0.91], [6.477, 6.282, 0.888], [1.639, 0.919, 6.637], [8.439, 7.326, 4.253], [10.83, 9.775, 8.638], [1.031, 5.63, 1.427], [6.07, 3.141, 6.342], [4.64, 8.724, 0.765], [5.581, 8.406, 8.477], [9.523, 10.784, 10.865], [7.692, 4.635, 2.599], [9.756, 4.596, 8.11], [10.794, 2.676, 0.843], [7.33, 10.483, 9.141], [9.552, 5.743, 0.141], [8.907, 4.405, 5.297]], "O": [[2.082, 4.132, 5.028], [0.744, 6.94, 6.357], [9.435, 1.62, 0.539], [3.473, 0.012, 3.67], [5.841, 6.503, 5.145], [7.61, 10.82, 0.02], [3.099, 0.226, 9.591], [10.611, 6.894, 1.116], [4.412, 5.151, 8.339], [8.126, 5.451, 1.076], [5.227, 1.669, 6.673], [2.391, 2.183, 7.735], [0.919, 4.914, 2.997], [10.778, 4.444, 0.519], [2.045, 9.05, 5.455], [0.577, 4.334, 8.573], [6.935, 7.813, 3.183], [6.054, 1.262, 4.043], [3.609, 5.641, 3.553], [7.267, 7.894, 0.566], [8.281, 7.842, 5.939], [6.365, 6.818, 7.775], [2.435, 6.726, 8.741], [9.89, 8.29, 8.201], [9.474, 9.358, 1.086], [4.904, 7.124, 1.413], [5.682, 9.818, 1.677], [5.806, 1.648, 1.328], [3.052, 6.38, 5.88], [4.645, 7.968, 9.958], [7.433, 3.25, 5.279], [7.219, 2.976, 10.467], [7.441, 1.038, 8.067], [9.573, 2.851, 4.347], [7.869, 2.906, 2.427], [10.319, 7.104, 4.025], [4.669, 2.3, 9.252], [9.507, 2.908, 7.541], [8.966, 8.87, 3.338], [0.912, 9.845, 2.651], [1.103, 2.079, 10.485], [1.539, 9.141, 8.269], [3.051, 1.183, 1.369], [5.574, 5.369, 10.506], [3.103, 10.859, 6.839], [0.129, 0.32, 7.397], [8.656, 0.696, 5.562], [4.147, 8.351, 3.626], [6.085, 5.282, 2.438], [10.711, 4.732, 5.236], [9.26, 10.678, 9.004], [1.136, 1.625, 5.139], [4.8, 4.262, 5.824], [7.364, 8.763, 8.652], [0.396, 10.369, 10.404], [9.154, 5.789, 9.305], [3.054, 4.217, 10.198], [8.859, 5.434, 6.843], [8.32, 5.489, 4.002], [6.687, 3.855, 7.835], [2.414, 6.26, 0.589], [4.257, 8.025, 7.266], [5.485, 10.267, 8.628], [0.609, 2.364, 2.401], [4.01, 2.892, 3.321], [8.032, 0.346, 2.563], [2.998, 9.335, 0.954], [1.598, 7.469, 3.196]], "Ta": [[2.186, 0.001, 0.233], [1.242, 6.034, 4.704], [4.573, 1.296, 2.641], [4.303, 0.787, 8.001], [1.876, 3.221, 9.211], [7.876, 1.594, 3.98], [8.412, 7.302, 7.674], [7.528, 9.251, 1.853], [9.13, 1.123, 7.331], [4.824, 6.123, 6.725], [3.614, 6.158, 10.046], [5.112, 6.751, 3.388], [2.528, 9.292, 3.706], [5.868, 3.711, 9.47], [10.622, 8.336, 2.502], [2.209, 7.892, 7.13], [0.581, 3.094, 4.118]]}}, "structure_relaxed_by_dft": {"cubic_cell_side_angstrom": 10.773, "positions_angstrom": {"Al": [[3.607, 4.004, 4.432], [7.464, 1.745, 0.909], [6.561, 6.295, 0.77], [1.567, 0.86, 6.501], [8.301, 7.305, 4.278], [10.686, 9.775, 8.508], [1.025, 5.751, 1.664], [5.951, 3.069, 6.329], [4.563, 8.673, 0.799], [5.516, 8.347, 8.399], [9.414, 10.77, 10.752], [7.792, 4.644, 2.434], [10.288, 4.905, 7.548], [0.061, 2.725, 0.726], [7.249, 10.471, 8.997], [9.673, 5.713, 10.735], [8.726, 4.392, 5.278]], "O": [[1.981, 4.123, 4.992], [0.634, 6.459, 6.763], [9.402, 1.718, 0.456], [3.41, 10.596, 3.753], [5.762, 6.311, 5.075], [7.502, 0.016, 0.014], [3.178, 0.038, 9.515], [10.508, 6.92, 1.09], [4.086, 5.09, 8.299], [8.203, 5.454, 0.891], [5.147, 1.565, 6.526], [2.368, 1.986, 7.627], [0.637, 4.939, 3.161], [0.062, 4.491, 0.555], [1.78, 8.445, 5.343], [1.034, 4.268, 8.426], [6.824, 7.744, 3.13], [6.018, 1.116, 4.061], [3.662, 5.38, 3.386], [7.198, 7.942, 0.539], [8.04, 7.879, 5.91], [6.234, 6.752, 7.726], [2.356, 6.764, 8.978], [9.789, 8.337, 8.012], [9.384, 9.362, 1.11], [4.833, 6.989, 1.264], [5.54, 9.794, 1.757], [5.721, 1.656, 1.401], [2.951, 6.267, 5.862], [4.591, 8.026, 9.887], [7.282, 3.246, 5.239], [6.97, 2.925, 10.379], [7.367, 1.207, 8.001], [9.423, 2.916, 4.265], [7.804, 2.909, 2.366], [10.219, 7.165, 4.191], [4.335, 2.304, 8.997], [9.599, 3.071, 7.385], [8.814, 8.829, 3.35], [0.863, 9.747, 2.723], [1.349, 2.153, 10.349], [1.499, 9.135, 8.144], [3.024, 1.071, 1.406], [5.728, 5.513, 10.202], [2.991, 10.606, 6.581], [0.076, 0.353, 7.282], [8.609, 0.779, 5.514], [4.055, 8.088, 3.5], [6.166, 5.242, 2.241], [10.554, 4.64, 5.474], [9.145, 10.692, 8.916], [1.079, 1.553, 5.014], [4.643, 4.147, 5.827], [7.296, 8.696, 8.637], [0.377, 10.33, 10.286], [9.488, 5.851, 9.006], [3.568, 4.121, 10.403], [8.679, 5.481, 6.733], [8.293, 5.484, 3.906], [6.394, 3.907, 7.798], [2.43, 6.095, 0.739], [4.126, 7.887, 7.249], [5.465, 10.189, 8.406], [0.64, 2.401, 2.338], [3.859, 2.628, 3.478], [7.982, 0.394, 2.486], [2.881, 9.161, 1.043], [1.501, 7.238, 2.992]], "Ta": [[2.173, 10.72, 0.214], [1.106, 6.044, 4.833], [4.533, 1.121, 2.687], [4.145, 0.678, 7.772], [2.346, 3.203, 9.121], [7.802, 1.612, 3.951], [8.33, 7.264, 7.621], [7.431, 9.243, 1.87], [9.081, 1.311, 7.279], [4.754, 5.986, 6.7], [3.69, 6.143, 10.2], [5.11, 6.538, 3.3], [2.457, 9.03, 3.689], [5.609, 3.71, 9.46], [10.46, 8.301, 2.496], [2.128, 7.655, 7.315], [0.527, 3.062, 4.07]]}}, "run_times": ["melt and quench on the learned potential PET-MAD-S 1.6 (with VASP's single points, to correct its pressure), 6 runs (102 to 103 atoms): 5,646 to 7,808 s each on 4 vCPUs (AMD EPYC).", "r²SCAN+rVV10 relaxation in VASP, 6 runs (102 to 103 atoms): 384 to 3,639 s each on 16 vCPUs (AMD EPYC, Intel Xeon).", "r²SCAN response to a field in VASP, 4 runs (102 to 103 atoms): 899 to 1,480 s each on 16 vCPUs (AMD EPYC, Intel Xeon).", "r²SCAN+rVV10 force constants in VASP, 4 runs (102 to 103 atoms): 444 to 668 s each on 16 vCPUs (AMD EPYC, Intel Xeon).", "r²SCAN+rVV10 elastic constants in VASP, 6 runs (102 to 103 atoms): 708 to 1,520 s each on 16 vCPUs (AMD EPYC, Intel Xeon).", "HSE06 levels in VASP, 4 runs (102 to 103 atoms): 190 to 359 s each on 16 vCPUs (Intel Xeon).", "r²SCAN optical spectrum in VASP, 4 runs (102 to 103 atoms): 437 to 1,013 s each on 16 vCPUs (AMD EPYC, Intel Xeon)."]}